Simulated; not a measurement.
{"formula": "Pd5AuIn4", "space_group": "P4/mmm", "property": "Bader charges", "method": {"name": "r²SCAN, with Bader's analysis of the density", "program": "our DFT code", "known_error": "In our tests on over 100 crystals, our DFT code's and VASP's mean charges of an element differed by 0.01 e in the median, and by about 0.3 e at most, in perchlorates, where our DFT code's match a calculation with all the electrons."}, "notes": ["Sites are numbered by element in the order of the structure's list, and are given only where an element's atoms differ by 0.05 e or more.", "A Bader charge is not an oxidation state: in a salt it's usually smaller, and in an alloy it also counts how the atoms share the space.", "Our own script averages the atoms' charges, and gives any maximum of the density on a bond between two like atoms of a non-metal or metalloid to those atoms.", "Electrons between the atoms, as in an electride, count as an atom's unless the density has a maximum there.", "The values leave out spin–orbit coupling."], "structure": {"cell": {"a": 3.293, "c": 15.824}, "sites": [["Pd", "1a", 0, 0, 0], ["Pd", "2g", 0, 0, 0.204], ["Pd", "2g", 0, 0, 0.3994], ["Au", "1d", 0.5, 0.5, 0.5], ["In", "2h", 0.5, 0.5, 0.1019], ["In", "2h", 0.5, 0.5, 0.3069]], "relaxed_in": "r²SCAN", "starting_structure": "a calculated one from the Alexandria database"}, "values": {"mean_charges_e": {"Pd": -0.48, "Au": -0.26, "In": 0.66}, "charges_of_unlike_sites_e": {"Pd1": -0.62, "Pd2": -0.6, "Pd3": -0.28, "In1": 0.61, "In2": 0.71}, "mean_basin_volumes_Å3": {"Pd": 17.8, "Au": 18.7, "In": 16.0}}, "ground_state": {"method": "r²SCAN", "program": "our DFT code", "energy_above_hull_meV_per_atom": 27, "magnetic_order": "none"}, "run_times": {"this_property": ["Our DFT code, r²SCAN single point with Bader charges (10 atoms, 484 k-points): 44 s on 4 vCPUs (Intel Xeon)."]}}